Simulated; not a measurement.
{"formula": "Ca3BiO3Cl3", "space_group": "Pnma", "property": "band gap", "method": {"name": "HSE06, without phonons or spin–orbit coupling, but for the values that name the coupling", "program": "dft", "known_error": "In our tests on 56 compounds of Tl, Pb or Bi, HSE06 without spin–orbit coupling missed the measured gap by 0.5 eV on average, and was usually too wide."}, "notes": ["HSE06's band edges were sought on its k-mesh, at points where the ground state's bands lie at or near their edges, and where its own levels pointed to a narrower gap. So a place that symmetry doesn't fix is usually taken from those bands, and is only rough.", "The change that spin–orbit coupling makes to the gap is from HSE06 made self-consistent with it.", "HSE06's band edges weren't searched for again with the coupling, so its gap with that may really be narrower.", "In our tests on 16 gaps under 4 eV, HSE06 with the coupling was 0.2 eV narrower than measured on average, and it can be 1 eV narrower in an ionic crystal.", "Coordinates of k are in the reciprocal axes of the conventional cell."], "caution": "The crystal's structure or ground state is in some doubt; see the notes after the results.", "values": {"band_gap_eV": 5.34, "gap_type": "indirect, but nearly direct", "valence_top_at": "near k = (0.17, 0, 0)", "conduction_bottom_at": "near k = (0.12, 0.5, 0.5)", "least_direct_gap_eV": 5.36, "least_direct_gap_at": "Γ", "band_gap_with_spin_orbit_eV": 5.11, "least_direct_gap_with_spin_orbit_eV": 5.13}, "structure": {"cell": {"a": 6.43, "b": 10.67, "c": 11.619}, "sites": [["Ca", "4c", 0.1445, 0.25, -0.0015], ["Ca", "8d", 0.1386, 0.0764, 0.6154], ["Bi", "4c", 0.111, 0.25, 0.3729], ["O", "4c", 0.2908, 0.25, 0.523], ["O", "8d", 0.0812, 0.6176, 0.5477], ["Cl", "4c", 0.345, 0.25, 0.7914], ["Cl", "8d", 0.0413, 0.5277, 0.8441]], "relaxed_in": "r²SCAN", "starting_structure": "a calculated one from the Materials Cloud three-dimensional crystals database, as copied in the data set Massive Atomic Diversity"}, "ground_state": {"method": "r²SCAN", "program": "dft", "energy_above_hull_meV_per_atom": 0, "band_gap_eV": 4.61, "band_gap_with_spin_orbit_eV": 4.36, "magnetic_order": "none"}, "notes_on_the_results": {"notes": ["The remaining notes are on the crystal's structure and ground state.", "The ground state's band edges weren't searched for again with spin–orbit coupling, so its gap with that may be too wide."]}, "run_times": {"this_property": ["HSE06 single point with band energies, 2 runs (40 atoms): 30 s (8 k-points, bands at 3 k-points) and 39 s (12 k-points, bands at 8 k-points) on 32 vCPUs (AMD EPYC).", "HSE06+SOC single point with band energies (40 atoms, 8 k-points, bands at 3 k-points): 3.6 min on 32 vCPUs (AMD EPYC).", "Together these used 2.5 vCPU-hours."]}}